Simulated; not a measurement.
{"fragment": "Al(C2H5)Cp", "formula": "AlC7H10", "abbreviations": {"Cp": "cyclopentadienyl, C5H5"}, "face": "RuAl(110)", "about": "Part of a network of reactions for the thermal atomic layer deposition of RuAl on itself. The slab was cut from the crystal at rev-vdW-DF2's lattice (a = 2.993 Å), and is 6.3 Å thick, with its lowest 50% of atoms held and Al and Ru outermost. In rev-vdW-DF2 its surface energy is 42% above that of the lowest face that was tried, (100), at chemical potentials midway between those of the film's equilibria with its two neighbouring solids. In rev-vdW-DF2's tests of this slab with Cl, CO and an adatom, a finer k-mesh than the energies' moved an energy of adsorption by up to 0.007 eV (0.4%), a wider cell (where the site was the same) by 0.01 eV (0.6%), and more held layers by 0.05 eV (2.7%), where the percentages are of those energies' mean size. The clean slab has no moment in rev-vdW-DF2, but r²SCAN+rVV10 has a magnetic state that is 1 meV an atom lower, which isn't used.", "method": "Plane-wave PAW DFT. rev-vdW-DF2 made the structures and vibrations, from starts that learned potentials proposed, and r²SCAN+rVV10, optB88-vdW and RPBE are single points on those structures. optB88-vdW is close kin to rev-vdW-DF2, so their agreement shows little, and RPBE has no dispersion, so it binds large fragments too weakly. A star marks what is adsorbed. Each fragment is alone in its cell on a clean face, where a film that grows is crowded and rough. Energies are electronic, with no zero-point energy unless they say so. The slab is Al32Ru32, with its lowest 32 atoms held, in a cell of 1.01 nm² by 25 Å, with a dipole correction. Its k-mesh is 2×2 shifted for structures and 3×3 for energies, which are extrapolated from a Gaussian smearing of 0.2 eV. Each energy had a search for lower electronic states. rev-vdW-DF2's also tested for a magnet, and the other methods have spin only where it found one. Free molecules and solids were relaxed in rev-vdW-DF2 too, in cells and meshes of their own, and each method has one cutoff for them and the slab. Atoms count as bonded within 1.22 times the sum of their covalent radii plus 0.1 Å, and hollows of different stacking aren't told apart. Wavenumbers are with the slab held still, so by the reduced mass the stretch of a bond to one of its atoms is too low, by up to about half where that atom is much the lighter.", "search": "The learned potential PET-MAD relaxed 112 starts, which were made by docking it at random sites. It then tried 96 changes to the lowest. Another learned potential relaxed 144 more starts. DFT relaxed 5 of the proposed structures.", "known_errors": ["Against 9 binding energies of H, O and small molecules on Ru, Rh and Ir, derived from measurements, the mean absolute error was 0.33 eV (29% of the mean size) in rev-vdW-DF2, 0.49 (43%) in r²SCAN+rVV10, 0.33 (29%) in optB88-vdW and 0.29 (25%) in RPBE. In rev-vdW-DF2, all of them were too strong. RPBE's error is mostly that of NH₃ and two alkanes, which it binds too weakly or not at all. In rev-vdW-DF2, 7 differences between them of over 0.2 eV (0.61 on average) were 25% off, and 100% had the right sign. So rev-vdW-DF2 missed our pass mark (0.2 eV and 25%, with differences under 50% off and 85% right in sign). Trends between faces are barely tested. No measured case had a halogen, a precursor or a large ligand, or was on Mo or a compound.", "In all 26 whole reactions that were checked against tabulated enthalpies (of metal halides, carbonyls and RuO₄), all four methods put the way from the gaseous precursor to the film too far uphill, by a mean 1.6 to 1.9 eV a molecule (47% to 57% of the mean size). Their spread doesn't show this error, and how it's shared among the steps is unknown.", "A random 75 early fragments were searched again, about three times as hard and from another seed. In rev-vdW-DF2 that found a state over 0.1 eV lower (3% of a mean formation energy) in 6 of them, by at most 0.8 eV. The larger ones among them had had about 50 to 65 starts on PET-MAD, where later ones have 112."], "first_starts_that_became_something_else_on_PET-MAD": {"Al(C2H5)* + (Cp)*": 8, "Al(Cp)* + C2H5*": 3}, "formation_energy_eV": {"reaction": "Al(solid) + 7 CH4(g) → Al(C2H5)(Cp)* + 9 H2(g)", "rev-vdW-DF2": 4.34, "r²SCAN+rVV10": 5.03, "optB88-vdW": 4.35, "RPBE": 6.83, "range": "2.49 eV, 48% of their mean size (0.69 eV without RPBE)", "signs": "agree"}, "in_rev-vdW-DF2": {"bonded": "Al to 2 Al and 2 Ru; C to 1 Ru (×4); C to 1 Al", "bonds_to_the_slab_Å": {"Al1–Ru(s)": [2.52, 2.52], "Al1–Al(s)": [2.61, 3.0], "C9–Ru(s)": [2.23], "C11–Ru(s)": [2.28], "C13–Al(s)": [2.29], "C15–Ru(s)": [2.28], "C17–Ru(s)": [2.23]}, "own_bonds_Å": {"Al1–C2": 1.99, "C2–C5": 1.53, "C9–C11": 1.43, "Al1–C13": 2.21, "C11–C13": 1.52, "C13–C15": 1.52, "C9–C17": 1.48, "C15–C17": 1.43}, "bader_charge_e": 0.1, "bader_charges_e": {"Al1": 1.92, "C2": -0.64, "C5": 0.03, "C9": -0.14, "C11": -0.16, "C13": -0.69, "C15": -0.16, "C17": -0.14}, "work_function_eV": {"clean": 4.91, "with_it": 4.36}, "d_band_centre_of_the_bonded_atoms_when_clean_eV": -0.83, "largest_move_of_a_slab_atom_Å": 0.15, "wavenumbers_cm-1": "41 74 83 121 129 146 193 197 213 220 264 285 316 366 503 552 562 588 726 728 774 789 827 885 888 909 921 938 952 970 990 1026 1035 1136 1143 1210 1214 1288 1307 1351 1354 1387 1433 1446 2845 2895 2899 2932 2956 2962 3062 3067 3075 3083", "poses_and_their_eV_above_it_on_the_structures_mesh": [["Al to 2 Al and 2 Ru; C to 1 Ru (×4); C to 1 Al", 0.0], ["Al to 2 Al and 2 Ru; C to 1 Ru (×4); C to 1 Al", 0.05]], "structure_Å": "Al1 0.00 0.00 1.88; C2 -0.74 0.54 3.65; H3 0.08 1.04 4.20; H4 -0.96 -0.39 4.21; C5 -1.98 1.44 3.61; H6 -1.78 2.38 3.08; H7 -2.34 1.70 4.62; H8 -2.82 0.95 3.08; C9 4.06 -1.97 2.18; H10 5.05 -1.98 2.63; C11 3.21 -0.81 2.16; H12 3.52 0.13 2.61; C13 1.77 -1.25 2.32; H14 1.43 -1.01 3.36; C15 1.83 -2.76 2.16; H16 1.04 -3.37 2.61; C17 3.20 -3.18 2.18; H18 3.55 -4.11 2.63; Al(s) 1.52 -1.08 0.06; Al(s) -1.89 1.34 -0.02; Ru(s) 0.70 1.46 -0.05; Ru(s) -1.15 -1.15 -0.05; Ru(s) 4.15 -1.13 0.11; Ru(s) 2.44 -3.54 0.11"}, "doubts": ["Some of these results are doubtful; see the notes after them."], "notes_on_the_results": {"doubts": ["It has a ring that lies on the slab, and holds its Al by only one carbon, so it's well on the way to splitting.", "In DFT 2 of its 5 starts didn't stay whole, and the lowest of those became Al(C2H5)* + (Cp)*, so this minimum may be a high and short-lived one, whose energy is no guide to how strongly the face binds it."]}, "run_times": ["a search for a fragment's poses with the learned potential PET-MAD (82 atoms): 907 s on 16 vCPUs (Intel Xeon).", "relaxations with a learned potential, and not DFT (82 atoms): 39 s on one shared H100.", "rev-vdW-DF2 relaxation of a slab, 6 runs (64 to 82 atoms): 22 to 519 s each on 16 vCPUs (AMD EPYC, Intel Xeon).", "rev-vdW-DF2 single point on a slab, with a search for lower electronic states, 3 runs (64 to 82 atoms): 15 to 615 s each on 16 vCPUs (AMD EPYC, Intel Xeon).", "r²SCAN+rVV10 single point on a slab, with a search for lower electronic states, 2 runs (64 to 82 atoms): 202 to 317 s each on 16 vCPUs (Intel Xeon).", "optB88-vdW single point on a slab, with a search for lower electronic states, 2 runs (64 to 82 atoms): 29 to 68 s each on 16 vCPUs (AMD EPYC, Intel Xeon).", "RPBE single point on a slab, with a search for lower electronic states, 2 runs (64 to 82 atoms): 24 to 96 s each on 16 vCPUs (AMD EPYC, Intel Xeon).", "rev-vdW-DF2 force constants of an adsorbate by finite differences in the DFT code, 3 runs (82 atoms): 450 to 823 s each on 16 vCPUs (AMD EPYC, Intel Xeon)."]}